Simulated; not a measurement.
{"formula": "KAg2YBr6", "space_group": "R3", "property": "effective masses", "method": {"name": "r²SCAN+rVV10 without spin–orbit coupling or phonons, as the bare bands' conductivity masses, averaged over each edge's carriers at 300 K", "program": "The DFT code and BoltzTraP2 26.3.1", "known_error": "In our tests against HSE06 with spin–orbit coupling, r²SCAN's mean masses were 8% off for the electrons of 12 semiconductors and 13% off for the holes of nine, which were mostly too light."}, "notes": ["A carrier's mass is the harmonic mean over directions.", "The distance to the next band is the least at one k-point, among the states within 0.1 eV of the edge.", "Coordinates of k are in the reciprocal axes of the conventional cell.", "The remaining notes are on the crystal's structure and ground state.", "r²SCAN+rVV10 puts Cu's and Ag's filled d levels too high, so such a compound's gap is typically 1 to 2 eV too narrow, and can close."], "structure": {"cell": {"a": 7.262, "c": 20.064}, "sites": [["K", "3a", 0, 0, 0], ["Ag", "3a", 0, 0, 0.1858], ["Ag", "3a", 0, 0, 0.7022], ["Y", "3a", 0, 0, 0.5162], ["Br", "9b", 0.0033, 0.3307, 0.4424], ["Br", "9b", 0.0668, 0.7249, 0.2705]], "relaxed_in": "r²SCAN+rVV10", "starting_structure": "a calculated one from the Alexandria database"}, "values": {"electron_mass_mₑ": 0.38, "electron_masses_by_direction_mₑ": {"in the ab plane": 0.39, "along c": 0.38}, "electron_density_of_states_mass_mₑ": 0.37, "effective_density_of_conduction_states_at_300_K_per_cm3": 5.7e+18, "conduction_bottom_at": "Γ", "distance_to_the_next_conduction_band_eV": 0.89, "hole_mass_mₑ": 1.3, "hole_masses_by_direction_mₑ": {"in the ab plane": 1.7, "along c": 0.95}, "hole_density_of_states_mass_mₑ": 6.4, "effective_density_of_valence_states_at_300_K_per_cm3": 4e+20, "valence_top_at": "zone-boundary point k = (0, 0.5, 1)", "distance_to_the_next_valence_band_eV": 0.0}, "ground_state": {"method": "r²SCAN+rVV10", "program": "dft", "energy_above_hull_meV_per_atom": 41, "magnetic_order": "none"}, "run_times": {"this_property": ["r²SCAN+rVV10 single point with band energies, 2 runs (10 atoms, 50 k-points): 10 s (bands at 1 k-point) and 27 s (bands at 36 k-points) on 4 vCPUs (Intel Xeon).", "r²SCAN+rVV10 single point with band energies, 5 runs (10 atoms, 50 k-points): from 17 s (bands at 75 k-points) to 32 s (bands at 266 k-points) on 16 vCPUs (Intel Xeon), summing to 2.0 min.", "BoltzTraP2, band interpolation and Boltzmann transport (10 atoms, 3 bands, 606 irreducible k-points): 24 s on 4 vCPUs (Intel Xeon).", "Together these used 36 vCPU-minutes."]}}